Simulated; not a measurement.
{"formula": "Ti5NiRu4", "space_group": "P4/mmm", "property": "relaxed structure and formation energy", "method": {"name": "r²SCAN", "program": "dft", "known_error": "On magnetic metals in our tests, it missed measured formation enthalpies by 0.08 eV per atom and volumes by 2% on average. Its competing phases and elements may have used any of our builds. Put on one zero, their energies agreed within 0.13 meV per atom in nine of ten, but about one magnetic run in fifty ended in another state."}, "notes": ["A learned potential took the relaxation's first steps, and DFT finished it. No distortion of lower symmetry was looked for, except any that an order of spins or orbitals brings, so the crystal may be unstable against one.", "The hull is built from a list of measured and predicted phases of these elements, in the same method. Most of those were relaxed by a learned potential and then loosely by DFT, which in a few left the potential's cell as it was.", "In our tests the cohesive energies of 22 transition metals missed by 0.4 eV per atom on average, and a compound carries its elements' errors in proportion.", "The states at the Fermi level are averaged over about 0.1 eV.", "A label such as Ti1 counts that element's sites, in the structure's order.", "The formation energy is relative to ω-Ti (lower in r²SCAN than its usual form), ferromagnetic fcc Ni and hcp Ru.", "Our list of phases has no other structure of this formula, so none was compared.", "r²SCAN can give a metal moments that are too large, or that the real one lacks, and can choose the wrong order."], "structure": {"cell": {"a": 3.067, "c": 15.119}, "sites": [["Ti", "1a", 0, 0, 0], ["Ti", "2g", 0, 0, 0.2024], ["Ti", "2g", 0, 0, 0.4036], ["Ni", "1d", 0.5, 0.5, 0.5], ["Ru", "2h", 0.5, 0.5, 0.1014], ["Ru", "2h", 0.5, 0.5, 0.3046]], "relaxed_in": "r²SCAN", "before_relaxation": {"source": "a calculated one from the Alexandria database", "space_group": "P4/mmm", "cell": {"a": 3.085, "c": 15.194}, "sites": [["Ti", "1a", 0, 0, 0], ["Ti", "2g", 0, 0, 0.2029], ["Ti", "2g", 0, 0, 0.4043], ["Ni", "1d", 0.5, 0.5, 0.5], ["Ru", "2h", 0.5, 0.5, 0.1016], ["Ru", "2h", 0.5, 0.5, 0.3049]]}}, "values": {"formation_energy_eV_per_atom": -0.734, "energy_above_hull_meV_per_atom": 17, "cohesive_energy_eV_per_atom": 6.06, "band_gap_eV": 0.0, "states_at_fermi_level_per_eV_per_atom": 0.35, "unenhanced_sommerfeld_coefficient_mJ_per_K2_per_mol_of_atoms": 0.82, "density_g_per_cm3": 8.2, "volume_Å3_per_atom": 14.23, "magnetic_order": "antiferromagnetic", "kind_of_order_is_decided_in_this_method": true, "net_moment_μB_per_formula_unit": 0.0, "dimensions_of_bonding": 3, "is_polar": false, "nearest_neighbours_Å": {"Ti–Ni": 2.61, "Ti–Ru": 2.64}, "neighbours": {"Ti1": "8 Ru at 2.66 Å and 6 Ti (2 at 3.06 and 4 at 3.07 Å)", "Ti2": "8 Ru (4 at 2.65 and 4 at 2.66 Å) and 6 Ti (1 at 3.04, 1 at 3.06 and 4 at 3.07 Å)", "Ti3": "4 Ni at 2.61 Å, 4 Ru at 2.64 Å and 6 Ti (1 at 2.92, 1 at 3.04 and 4 at 3.07 Å)", "Ni": "8 Ti at 2.61 Å, 2 Ru at 2.95 Å and 4 Ni at 3.07 Å", "Ru1": "8 Ti (4 at 2.65 and 4 at 2.66 Å) and 6 Ru at 3.07 Å", "Ru2": "8 Ti (4 at 2.64 and 4 at 2.66 Å), 1 Ni at 2.95 Å and 5 Ru at 3.07 Å"}, "lowest_mixture_of_other_formulas": [{"formula": "TiRu", "space_group": "Pm-3m", "share_of_atoms": 0.8, "formation_energy_eV_per_atom": -0.839, "structure_is_from": "the Materials Project"}, {"formula": "TiNi", "space_group": "Cmcm", "share_of_atoms": 0.2, "formation_energy_eV_per_atom": -0.4, "structure_is_from": "the Materials Project"}], "energy_above_that_mixture_meV_per_atom": 17}, "run_times": {"relaxation_and_ground_state": ["The learned potential PET-OMat, first guess at the structure, which DFT may not use (10 atoms): 12 s on 4 vCPUs (AMD EPYC).", "r²SCAN single point, 5 runs (10 atoms): from 10 s (256 k-points, light settings) to 22 s (256 k-points, spin-polarised, light settings) on 4 vCPUs (AMD EPYC), summing to 84 s.", "r²SCAN single point, 13 runs (spin-polarised): from 15 s (10 atoms, 676 k-points) to 30 s (20 atoms, 324 k-points) on 16 vCPUs (AMD EPYC), summing to 4.6 min.", "r²SCAN relaxation (10 atoms, 288 k-points, spin-polarised, 5 steps): 15 s on 16 vCPUs (AMD EPYC).", "r²SCAN single point with band energies (20 atoms, 324 k-points, bands at 102 k-points, spin-polarised): 75 s on 16 vCPUs (AMD EPYC).", "Together these used 1.7 vCPU-hours."]}}